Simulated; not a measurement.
{"series": "Core levels after adsorption of benzotriazole on Ru(0001)", "what_changes": "how the surface is ended", "about": "These values are gathered from the members' own records, and the series may have further members that aren't given here. A pair of members is compared in the methods that have both. The methods disagree on it if two put it in opposite orders, each by more than any stated margin, and it's otherwise too close to tell if one is within that margin. Signs are counted likewise. A percentage is null where the mean size is within the margin. Agreement between methods doesn't show that they're right.", "quantities": [{"quantity": "N 1s binding energy from the Fermi level, in eV", "methods_and_checks": ["Plane-wave PAW DFT in VASP 6.6.1, as the difference of total energies with and without a core hole, corrected on a surface for the hole's periodic images. Each functional takes the same structure, which r²SCAN+rVV10 in our DFT code relaxed, mostly from a learned potential's proposal. Each element's binding energies are tied to one measured line, so the functionals' agreement on their size shows little, and it's their changes between members that test them. The runs have a frozen core, and on our test molecules r²SCAN's 2p shifts of Al, Si, P and S were on average 6 to 7% larger than all-electron PySCF's, by up to 0.6 eV, and some metals' were off by as large a share or more. A small shift whose initial- and final-state parts nearly cancel can be off by a larger one. A member with unlike atoms of an element gives the sort that its note names. Unless the quantity names an element, that atom can be of another element from one member to the next, as the one that binds comes first. Outside metals each face has its own zero, its vacuum level, so a change of binding energy between faces includes that of their potentials, and spectra wouldn't show it as it stands. Members can differ in their site and coverage, and their own records have the known errors."], "members": [{"member": "bare Ru(0001)", "note": "1s of N in benzotriazole, bonded to N and C, and to 2 Ru of the surface; its sort is unchecked against measurements", "r²SCAN": 398.86, "RPBE": 398.88, "PBEsol": 399.07}, {"member": "Ru(0001), with a full layer of H in fcc hollows", "note": "1s of N in benzotriazole (which has no bond to the surface), bonded to 2 N; its own record has a doubt; its sort is unchecked against measurements", "r²SCAN": 399.62, "RPBE": 399.54, "PBEsol": 399.65}, {"member": "Ru(0001), with a quarter layer of O in hcp hollows (2×2)", "note": "1s of N in benzotriazole, bonded to 2 N, and to 2 Ru of the surface; its sort is unchecked against measurements", "r²SCAN": 400.41, "RPBE": 400.42, "PBEsol": 400.65}]}, {"quantity": "shift from free benzotriazole's N bonded to N and C, in eV", "methods_and_checks": ["Plane-wave PAW DFT in VASP 6.6.1, as the difference of total energies with and without a core hole, corrected on a surface for the hole's periodic images. Each functional takes the same structure, which r²SCAN+rVV10 in our DFT code relaxed, mostly from a learned potential's proposal. Each element's binding energies are tied to one measured line, so the functionals' agreement on their size shows little, and it's their changes between members that test them. The runs have a frozen core, and on our test molecules r²SCAN's 2p shifts of Al, Si, P and S were on average 6 to 7% larger than all-electron PySCF's, by up to 0.6 eV, and some metals' were off by as large a share or more. A small shift whose initial- and final-state parts nearly cancel can be off by a larger one. A member with unlike atoms of an element gives the sort that its note names. Unless the quantity names an element, that atom can be of another element from one member to the next, as the one that binds comes first. Outside metals each face has its own zero, its vacuum level, so a change of binding energy between faces includes that of their potentials, and spectra wouldn't show it as it stands. Members can differ in their site and coverage, and their own records have the known errors."], "members": [{"member": "bare Ru(0001)", "note": "1s of N in benzotriazole, bonded to N and C, and to 2 Ru of the surface; counted from free benzotriazole's N bonded to N and C; its sort is unchecked against measurements", "r²SCAN": -1.27, "RPBE": -1.3, "PBEsol": -1.02}, {"member": "Ru(0001), with a full layer of H in fcc hollows", "note": "1s of N in benzotriazole (which has no bond to the surface), bonded to N and C; counted from free benzotriazole's N bonded to N and C; its own record has a doubt; its sort is unchecked against measurements", "r²SCAN": -1.41, "RPBE": -1.5, "PBEsol": -1.43}, {"member": "Ru(0001), with a quarter layer of O in hcp hollows (2×2)", "note": "1s of N in benzotriazole, bonded to N and C, and to Ru of the surface; counted from free benzotriazole's N bonded to N and C; its sort is unchecked against measurements", "r²SCAN": -0.93, "RPBE": -0.97, "PBEsol": -0.7}], "agreement": {"margin": 0.1, "all methods": {"on_each_member's_sign": {"agree": 3, "disagree": 0}, "on_each_pair's_order": {"agree": 3, "disagree": 0}}, "RPBE against r²SCAN": {"on_each_member's_sign": {"agree": 3, "disagree": 0}, "on_each_pair's_order": {"agree": 3, "disagree": 0}, "mean_difference": -0.0533, "mean_absolute_difference_as_percent_of_the_mean_size": 4.4, "mean_absolute_difference_in_changes_between_members_as_percent_of_their_mean_size": 12.5}, "PBEsol against r²SCAN": {"on_each_member's_sign": {"agree": 3, "disagree": 0}, "on_each_pair's_order": {"agree": 3, "disagree": 0}, "mean_difference": 0.153, "mean_absolute_difference_as_percent_of_the_mean_size": 13.9, "mean_absolute_difference_in_changes_between_members_as_percent_of_their_mean_size": 56.3}}}, {"quantity": "C 1s binding energy from the Fermi level, in eV", "methods_and_checks": ["Plane-wave PAW DFT in VASP 6.6.1, as the difference of total energies with and without a core hole, corrected on a surface for the hole's periodic images. Each functional takes the same structure, which r²SCAN+rVV10 in our DFT code relaxed, mostly from a learned potential's proposal. Each element's binding energies are tied to one measured line, so the functionals' agreement on their size shows little, and it's their changes between members that test them. The runs have a frozen core, and on our test molecules r²SCAN's 2p shifts of Al, Si, P and S were on average 6 to 7% larger than all-electron PySCF's, by up to 0.6 eV, and some metals' were off by as large a share or more. A small shift whose initial- and final-state parts nearly cancel can be off by a larger one. A member with unlike atoms of an element gives the sort that its note names. Unless the quantity names an element, that atom can be of another element from one member to the next, as the one that binds comes first. Outside metals each face has its own zero, its vacuum level, so a change of binding energy between faces includes that of their potentials, and spectra wouldn't show it as it stands. Members can differ in their site and coverage, and their own records have the known errors."], "members": [{"member": "bare Ru(0001)", "note": "1s of C in benzotriazole, bonded to N and 2 C, and to Ru of the surface; the mean of 1 at 285.36 and 1 at 285.51 in r²SCAN; its sort is unchecked against measurements", "r²SCAN": 285.43, "RPBE": 285.41, "PBEsol": 285.57}, {"member": "Ru(0001), with a full layer of H in fcc hollows", "note": "1s of C in benzotriazole (which has no bond to the surface), bonded to N and 2 C; the mean of 1 at 285.04 and 1 at 285.61 in r²SCAN; its own record has a doubt; its sort is unchecked against measurements", "r²SCAN": 285.33, "RPBE": 285.26, "PBEsol": 285.35}, {"member": "Ru(0001), with a quarter layer of O in hcp hollows (2×2)", "note": "1s of C in benzotriazole, bonded to N and 2 C; the mean of 1 at 285.37 and 1 at 285.74 in r²SCAN; its sort is unchecked against measurements", "r²SCAN": 285.55, "RPBE": 285.49, "PBEsol": 285.61}], "agreement": {"margin": 0.1, "all methods": {"on_each_member's_sign": {"agree": 3, "disagree": 0}, "on_each_pair's_order": {"agree": 1, "disagree": 0, "too_close_to_tell": 2}}, "RPBE against r²SCAN": {"on_each_member's_sign": {"agree": 3, "disagree": 0}, "on_each_pair's_order": {"agree": 1, "disagree": 0, "too_close_to_tell": 2}, "mean_difference": -0.05, "mean_absolute_difference_as_percent_of_the_mean_size": 0.0, "mean_absolute_difference_in_changes_between_members_as_percent_of_their_mean_size": 22.7}, "PBEsol against r²SCAN": {"on_each_member's_sign": {"agree": 3, "disagree": 0}, "on_each_pair's_order": {"agree": 1, "disagree": 0, "too_close_to_tell": 2}, "mean_difference": 0.0733, "mean_absolute_difference_as_percent_of_the_mean_size": 0.0, "mean_absolute_difference_in_changes_between_members_as_percent_of_their_mean_size": 54.5}}}, {"quantity": "shift from free benzotriazole's C bonded to N and 2 C, in eV", "methods_and_checks": ["Plane-wave PAW DFT in VASP 6.6.1, as the difference of total energies with and without a core hole, corrected on a surface for the hole's periodic images. Each functional takes the same structure, which r²SCAN+rVV10 in our DFT code relaxed, mostly from a learned potential's proposal. Each element's binding energies are tied to one measured line, so the functionals' agreement on their size shows little, and it's their changes between members that test them. The runs have a frozen core, and on our test molecules r²SCAN's 2p shifts of Al, Si, P and S were on average 6 to 7% larger than all-electron PySCF's, by up to 0.6 eV, and some metals' were off by as large a share or more. A small shift whose initial- and final-state parts nearly cancel can be off by a larger one. A member with unlike atoms of an element gives the sort that its note names. Unless the quantity names an element, that atom can be of another element from one member to the next, as the one that binds comes first. Outside metals each face has its own zero, its vacuum level, so a change of binding energy between faces includes that of their potentials, and spectra wouldn't show it as it stands. Members can differ in their site and coverage, and their own records have the known errors."], "members": [{"member": "bare Ru(0001)", "note": "1s of C in benzotriazole, bonded to N and 2 C, and to Ru of the surface; the mean of 1 at -0.77 and 1 at -1.23 in r²SCAN; counted from free benzotriazole's C bonded to N and 2 C (the one at 291.17 eV in r²SCAN, 1.38, 1.40 and 1.41 Å from its heavy neighbours) and free benzotriazole's C bonded to N and 2 C (the one at 291.79 eV in r²SCAN, 1.36, 1.39 and 1.41 Å from its heavy neighbours); its sort is unchecked against measurements", "r²SCAN": -1.0, "RPBE": -1.06, "PBEsol": -0.84}, {"member": "Ru(0001), with a full layer of H in fcc hollows", "note": "1s of C in benzotriazole (which has no bond to the surface), bonded to N and 2 C; the mean of 1 at -1.12 and 1 at -1.18 in r²SCAN; counted from free benzotriazole's C bonded to N and 2 C (the one at 291.17 eV in r²SCAN, 1.38, 1.40 and 1.41 Å from its heavy neighbours) and free benzotriazole's C bonded to N and 2 C (the one at 291.79 eV in r²SCAN, 1.36, 1.39 and 1.41 Å from its heavy neighbours); its own record has a doubt; its sort is unchecked against measurements", "r²SCAN": -1.15, "RPBE": -1.24, "PBEsol": -1.2}, {"member": "Ru(0001), with a quarter layer of O in hcp hollows (2×2)", "note": "1s of C in benzotriazole, bonded to N and 2 C; the mean of 1 at -0.59 and 1 at -0.84 in r²SCAN; counted from free benzotriazole's C bonded to N and 2 C (the one at 291.17 eV in r²SCAN, 1.38, 1.40 and 1.41 Å from its heavy neighbours) and free benzotriazole's C bonded to N and 2 C (the one at 291.79 eV in r²SCAN, 1.36, 1.39 and 1.41 Å from its heavy neighbours); its sort is unchecked against measurements", "r²SCAN": -0.72, "RPBE": -0.82, "PBEsol": -0.67}], "agreement": {"margin": 0.1, "all methods": {"on_each_member's_sign": {"agree": 3, "disagree": 0}, "on_each_pair's_order": {"agree": 3, "disagree": 0}}, "RPBE against r²SCAN": {"on_each_member's_sign": {"agree": 3, "disagree": 0}, "on_each_pair's_order": {"agree": 3, "disagree": 0}, "mean_difference": -0.0833, "mean_absolute_difference_as_percent_of_the_mean_size": 8.7, "mean_absolute_difference_in_changes_between_members_as_percent_of_their_mean_size": 9.3}, "PBEsol against r²SCAN": {"on_each_member's_sign": {"agree": 3, "disagree": 0}, "on_each_pair's_order": {"agree": 3, "disagree": 0}, "mean_difference": 0.0533, "mean_absolute_difference_as_percent_of_the_mean_size": 9.1, "mean_absolute_difference_in_changes_between_members_as_percent_of_their_mean_size": 48.8}}}, {"quantity": "shift from free benzotriazole's N bonded to 2 N, in eV", "methods_and_checks": ["Plane-wave PAW DFT in VASP 6.6.1, as the difference of total energies with and without a core hole, corrected on a surface for the hole's periodic images. Each functional takes the same structure, which r²SCAN+rVV10 in our DFT code relaxed, mostly from a learned potential's proposal. Each element's binding energies are tied to one measured line, so the functionals' agreement on their size shows little, and it's their changes between members that test them. The runs have a frozen core, and on our test molecules r²SCAN's 2p shifts of Al, Si, P and S were on average 6 to 7% larger than all-electron PySCF's, by up to 0.6 eV, and some metals' were off by as large a share or more. A small shift whose initial- and final-state parts nearly cancel can be off by a larger one. A member with unlike atoms of an element gives the sort that its note names. Unless the quantity names an element, that atom can be of another element from one member to the next, as the one that binds comes first. Outside metals each face has its own zero, its vacuum level, so a change of binding energy between faces includes that of their potentials, and spectra wouldn't show it as it stands. Members can differ in their site and coverage, and their own records have the known errors."], "members": [{"member": "bare Ru(0001)", "note": "1s of N in benzotriazole, bonded to 2 N, and to Ru of the surface; counted from free benzotriazole's N bonded to 2 N; its sort is unchecked against measurements", "r²SCAN": -1.9, "RPBE": -1.91, "PBEsol": -1.65}, {"member": "Ru(0001), with a full layer of H in fcc hollows", "note": "1s of N in benzotriazole (which has no bond to the surface), bonded to 2 N; counted from free benzotriazole's N bonded to 2 N; its own record has a doubt; its sort is unchecked against measurements", "r²SCAN": -1.53, "RPBE": -1.62, "PBEsol": -1.54}, {"member": "Ru(0001), with a quarter layer of O in hcp hollows (2×2)", "note": "1s of N in benzotriazole, bonded to 2 N, and to 2 Ru of the surface; counted from free benzotriazole's N bonded to 2 N; its sort is unchecked against measurements", "r²SCAN": -0.54, "RPBE": -0.56, "PBEsol": -0.27}], "agreement": {"margin": 0.1, "all methods": {"on_each_member's_sign": {"agree": 3, "disagree": 0}, "on_each_pair's_order": {"agree": 3, "disagree": 0}}, "RPBE against r²SCAN": {"on_each_member's_sign": {"agree": 3, "disagree": 0}, "on_each_pair's_order": {"agree": 3, "disagree": 0}, "mean_difference": -0.04, "mean_absolute_difference_as_percent_of_the_mean_size": 3.0, "mean_absolute_difference_in_changes_between_members_as_percent_of_their_mean_size": 5.9}, "PBEsol against r²SCAN": {"on_each_member's_sign": {"agree": 3, "disagree": 0}, "on_each_pair's_order": {"agree": 3, "disagree": 0}, "mean_difference": 0.17, "mean_absolute_difference_as_percent_of_the_mean_size": 13.4, "mean_absolute_difference_in_changes_between_members_as_percent_of_their_mean_size": 20.6}}}, {"quantity": "shift from free benzotriazole's N bonded to H, C and N, in eV", "methods_and_checks": ["Plane-wave PAW DFT in VASP 6.6.1, as the difference of total energies with and without a core hole, corrected on a surface for the hole's periodic images. Each functional takes the same structure, which r²SCAN+rVV10 in our DFT code relaxed, mostly from a learned potential's proposal. Each element's binding energies are tied to one measured line, so the functionals' agreement on their size shows little, and it's their changes between members that test them. The runs have a frozen core, and on our test molecules r²SCAN's 2p shifts of Al, Si, P and S were on average 6 to 7% larger than all-electron PySCF's, by up to 0.6 eV, and some metals' were off by as large a share or more. A small shift whose initial- and final-state parts nearly cancel can be off by a larger one. A member with unlike atoms of an element gives the sort that its note names. Unless the quantity names an element, that atom can be of another element from one member to the next, as the one that binds comes first. Outside metals each face has its own zero, its vacuum level, so a change of binding energy between faces includes that of their potentials, and spectra wouldn't show it as it stands. Members can differ in their site and coverage, and their own records have the known errors."], "members": [{"member": "bare Ru(0001)", "note": "1s of N in benzotriazole, bonded to H, C and N, and to Ru of the surface; counted from free benzotriazole's N bonded to H, C and N; its sort is unchecked against measurements", "r²SCAN": -1.49, "RPBE": -1.53, "PBEsol": -1.29}, {"member": "Ru(0001), with a full layer of H in fcc hollows", "note": "1s of N in benzotriazole (which has no bond to the surface), bonded to H, C and N; counted from free benzotriazole's N bonded to H, C and N; its own record has a doubt; its sort is unchecked against measurements", "r²SCAN": -1.24, "RPBE": -1.33, "PBEsol": -1.28}, {"member": "Ru(0001), with a quarter layer of O in hcp hollows (2×2)", "note": "1s of N in benzotriazole, bonded to H, C and N; counted from free benzotriazole's N bonded to H, C and N; its sort is unchecked against measurements", "r²SCAN": -1.2, "RPBE": -1.28, "PBEsol": -1.11}], "agreement": {"margin": 0.1, "all methods": {"on_each_member's_sign": {"agree": 3, "disagree": 0}, "on_each_pair's_order": {"agree": 1, "disagree": 0, "too_close_to_tell": 2}}, "RPBE against r²SCAN": {"on_each_member's_sign": {"agree": 3, "disagree": 0}, "on_each_pair's_order": {"agree": 2, "disagree": 0, "too_close_to_tell": 1}, "mean_difference": -0.07, "mean_absolute_difference_as_percent_of_the_mean_size": 5.3, "mean_absolute_difference_in_changes_between_members_as_percent_of_their_mean_size": 17.2}, "PBEsol against r²SCAN": {"on_each_member's_sign": {"agree": 3, "disagree": 0}, "on_each_pair's_order": {"agree": 1, "disagree": 0, "too_close_to_tell": 2}, "mean_difference": 0.0833, "mean_absolute_difference_as_percent_of_the_mean_size": 8.4, "mean_absolute_difference_in_changes_between_members_as_percent_of_their_mean_size": 82.8}}}, {"quantity": "shift from free benzotriazole's C bonded to H and 2 C, in eV", "methods_and_checks": ["Plane-wave PAW DFT in VASP 6.6.1, as the difference of total energies with and without a core hole, corrected on a surface for the hole's periodic images. Each functional takes the same structure, which r²SCAN+rVV10 in our DFT code relaxed, mostly from a learned potential's proposal. Each element's binding energies are tied to one measured line, so the functionals' agreement on their size shows little, and it's their changes between members that test them. The runs have a frozen core, and on our test molecules r²SCAN's 2p shifts of Al, Si, P and S were on average 6 to 7% larger than all-electron PySCF's, by up to 0.6 eV, and some metals' were off by as large a share or more. A small shift whose initial- and final-state parts nearly cancel can be off by a larger one. A member with unlike atoms of an element gives the sort that its note names. Unless the quantity names an element, that atom can be of another element from one member to the next, as the one that binds comes first. Outside metals each face has its own zero, its vacuum level, so a change of binding energy between faces includes that of their potentials, and spectra wouldn't show it as it stands. Members can differ in their site and coverage, and their own records have the known errors."], "members": [{"member": "bare Ru(0001)", "note": "1s of C in benzotriazole, bonded to H and 2 C, and to Ru of the surface; counted from free benzotriazole's C bonded to H and 2 C (the one at 290.77 eV in r²SCAN, 1.38 and 1.39 Å from its heavy neighbours); its sort is unchecked against measurements. Of its like atoms that share a line, only the one with the hole gives the shift. They differ in the gas, so a step to another member can include a change of atom.", "r²SCAN": -1.45, "RPBE": -1.48, "PBEsol": -1.28}, {"member": "Ru(0001), with a full layer of H in fcc hollows", "note": "1s of C in benzotriazole (which has no bond to the surface), bonded to H and 2 C; counted from free benzotriazole's C bonded to H and 2 C (the mean of 4 such atoms, at 290.61 eV in r²SCAN, which lie from 290.48 to 290.77); its own record has a doubt; its sort is unchecked against measurements", "r²SCAN": -1.39, "RPBE": -1.49, "PBEsol": -1.43}, {"member": "Ru(0001), with a quarter layer of O in hcp hollows (2×2)", "note": "1s of C in benzotriazole, bonded to H and 2 C; counted from free benzotriazole's C bonded to H and 2 C (the mean of 4 such atoms, at 290.61 eV in r²SCAN, which lie from 290.48 to 290.77); its sort is unchecked against measurements", "r²SCAN": -1.45, "RPBE": -1.54, "PBEsol": -1.37}], "agreement": {"margin": 0.1, "all methods": {"on_each_member's_sign": {"agree": 3, "disagree": 0}, "on_each_pair's_order": {"agree": 0, "disagree": 0, "too_close_to_tell": 3}}, "RPBE against r²SCAN": {"on_each_member's_sign": {"agree": 3, "disagree": 0}, "on_each_pair's_order": {"agree": 0, "disagree": 0, "too_close_to_tell": 3}, "mean_difference": -0.0733, "mean_absolute_difference_as_percent_of_the_mean_size": 5.1, "mean_absolute_difference_in_changes_between_members_as_percent_of_their_mean_size": null}, "PBEsol against r²SCAN": {"on_each_member's_sign": {"agree": 3, "disagree": 0}, "on_each_pair's_order": {"agree": 0, "disagree": 0, "too_close_to_tell": 3}, "mean_difference": 0.07, "mean_absolute_difference_as_percent_of_the_mean_size": 6.8, "mean_absolute_difference_in_changes_between_members_as_percent_of_their_mean_size": null}}}, {"quantity": "shift from the substrate's own line, of a surface atom that the species has changed, in eV", "methods_and_checks": ["Plane-wave PAW DFT in VASP 6.6.1, as the difference of total energies with and without a core hole, corrected on a surface for the hole's periodic images. Each functional takes the same structure, which r²SCAN+rVV10 in our DFT code relaxed, mostly from a learned potential's proposal. Each element's binding energies are tied to one measured line, so the functionals' agreement on their size shows little, and it's their changes between members that test them. The runs have a frozen core, and on our test molecules r²SCAN's 2p shifts of Al, Si, P and S were on average 6 to 7% larger than all-electron PySCF's, by up to 0.6 eV, and some metals' were off by as large a share or more. A small shift whose initial- and final-state parts nearly cancel can be off by a larger one. A member with unlike atoms of an element gives the sort that its note names. Unless the quantity names an element, that atom can be of another element from one member to the next, as the one that binds comes first. Outside metals each face has its own zero, its vacuum level, so a change of binding energy between faces includes that of their potentials, and spectra wouldn't show it as it stands. Members can differ in their site and coverage, and their own records have the known errors."], "members": [{"member": "bare Ru(0001)", "note": "3d5/2 of surface Ru bonded to 9 Ru, and to N of the species; its sort is unchecked against measurements", "r²SCAN": -0.28, "RPBE": -0.27, "PBEsol": -0.24}, {"member": "Ru(0001), with a quarter layer of O in hcp hollows (2×2)", "note": "3d5/2 of surface Ru bonded to 9 Ru, and to N of the species; its sort is unchecked against measurements", "r²SCAN": -0.27, "RPBE": -0.25, "PBEsol": -0.23}], "agreement": {"margin": 0.1, "all methods": {"on_each_member's_sign": {"agree": 2, "disagree": 0}, "on_each_pair's_order": {"agree": 0, "disagree": 0, "too_close_to_tell": 1}}, "RPBE against r²SCAN": {"on_each_member's_sign": {"agree": 2, "disagree": 0}, "on_each_pair's_order": {"agree": 0, "disagree": 0, "too_close_to_tell": 1}, "mean_difference": 0.015, "mean_absolute_difference_as_percent_of_the_mean_size": 5.5, "mean_absolute_difference_in_changes_between_members_as_percent_of_their_mean_size": null}, "PBEsol against r²SCAN": {"on_each_member's_sign": {"agree": 2, "disagree": 0}, "on_each_pair's_order": {"agree": 0, "disagree": 0, "too_close_to_tell": 1}, "mean_difference": 0.04, "mean_absolute_difference_as_percent_of_the_mean_size": 14.5, "mean_absolute_difference_in_changes_between_members_as_percent_of_their_mean_size": null}}}]}